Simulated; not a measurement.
{"formula": "ZrVTe4", "space_group": "P2/m", "property": "magnetic ground state among collinear orders", "method": {"name": "r²SCAN+rVV10", "program": "dft", "known_error": "On metals of V to Ni other than oxides and halides in our tests, it told rightly whether a magnet has a net moment or is an antiferromagnet in 82 of 96, made strong magnets' net moments 14% too large on average, and gave moments to 13 of 22 that have no magnetic order. Its competing phases and elements may have used any of our builds. Put on one zero, their energies agreed within 0.13 meV per atom in nine of ten, but about one magnetic run in fifty ended in another state."}, "notes": ["The moments are spins alone, and a site's is that within a sphere whose radius is about 0.4 of its atom's shortest bond.", "A label such as Te1 counts that element's sites, in the structure's order.", "The values with spin–orbit coupling rest on a further run, with no atom moved and the spins started along c. All the others leave it out.", "The polarisation is averaged over about 0.1 eV.", "Moments that are too large can reverse the polarisation's sign, as they do in iron.", "In our tests, without rVV10, r²SCAN made most magnetic metals' net moments too large, a few by over half. A weak moment can be several times too large, and even a large one may not be real."], "caution": "Some of these results are doubtful; see the notes after them.", "structure": {"cell": {"a": 6.677, "b": 3.819, "c": 6.633, "beta": 90.16}, "sites": [["Zr", "1a", 0, 0, 0], ["V", "1e", 0.5, 0.5, 0], ["Te", "2m", 0.3467, 0, 0.7443], ["Te", "2n", 0.1777, 0.5, 0.2694]], "relaxed_in": "r²SCAN+rVV10", "starting_structure": "a calculated one, made by putting other elements into a structure from the Materials Project or the Crystallography Open Database and relaxing it with the learned potential PET-OMat"}, "values": {"magnetic_order": "ferromagnetic", "kind_of_order_is_decided_in_this_method": true, "net_moment_μB_per_formula_unit": 1.49, "magnetisation_T": 0.1, "site_moments_μB": {"V": 1.77, "Te1": -0.12, "Te2": -0.05}, "spin_polarisation_at_fermi_level_percent": 45, "with_spin_orbit": {"sizes_of_spin_moments_μB": {"V": 1.8}, "net_spin_moment_μB_per_formula_unit": 1.55}, "without_it_on_the_same_k_points": {"sizes_of_spin_moments_μB": {"V": 1.76}, "net_spin_moment_μB_per_formula_unit": 1.48}, "list_of_orders": [{"order": "parallel spins", "energy_meV_per_magnetic_atom": 0}, {"order": "spins opposed in none of the V–V pairs at 3.82 Å, half at 6.63 Å and none at 6.68 Å", "energy_meV_per_magnetic_atom": 9.7}, {"order": "spins opposed in none of the V–V pairs at 3.82 Å, all at 6.63 Å and none at 6.68 Å", "energy_meV_per_magnetic_atom": 22}, {"order": "spins opposed in none of the V–V pairs at 3.82 Å, none at 6.63 Å and all at 6.68 Å", "energy_meV_per_magnetic_atom": 46}, {"order": "spins opposed in all of the V–V pairs at 3.82 Å, none at 6.63 Å and all at 6.68 Å", "energy_meV_per_magnetic_atom": 65}]}, "ground_state": {"method": "r²SCAN+rVV10", "program": "dft", "energy_above_hull_meV_per_atom": 74}, "notes_on_the_results": {"notes": ["By their coarse meshes of k-points, the list's energies can be several meV off.", "This is the lowest state found from ten collinear starts. The list's distances and energies, per V, are from rougher runs with fewer k-points, on the structure relaxed from parallel spins. With the two compared states relaxed and with the full k-points, the best other state of short period (spins opposed in none of the pairs at 3.82 Å, all at 6.63 Å and none at 6.68 Å) lies 22 meV per V higher. An order that turns over less often, as with two layers up and two down, or unevenly, as with one spin in four, lies closer to parallel spins, at +10.7 meV per V with the full k-points, but isn't counted as the best other state. The list leaves out further states, from +70 up."]}}